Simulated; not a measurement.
{"formula": "MnNi6Rh2", "space_group": "C2/m", "property": "orbital make-up of the electronic states", "method": {"name": "r²SCAN, with Löwdin's projections of the states", "program": "our DFT code", "known_error": "In our tests on 61 crystals, our DFT code and VASP agreed within 0.05 eV on a centre and 1 point on a share nine times in ten, but another choice of orbitals often changes a share by 10 to 60% of itself, and typically moves a centre by 0.1 eV, or by 0.3 for an early metal's d and 0.7 for a metal's p."}, "notes": ["Our DFT code projects the states on free atoms' orbitals, made orthogonal by Löwdin's method, and our own script averages over energy, so counts and shares are approximate.", "A shell's centre is the mean energy of the middle 80% of its filled states, over all its element's atoms, and its marks are the means around their 10% and 90% points. Its count includes its share of the bonds, so a formally empty shell has one too.", "Energies are from the Fermi level, and states are counted down to −12 eV. A shell may have gaps between its marks, so its centre is a mean and needn't be a level. Weight in a distant band can pull a mark far out, and the centre too.", "Densities of states are of both spins, and are converged to about 5%, except beside narrow peaks and in dips. Those at the Fermi level are averaged over about 0.1 eV, so beside a steep edge they take in its tail.", "The rest of the states lies in shells that aren't named, such as most elements' outer s, or in no orbital, as between the atoms. Most metals' empty p shells aren't projected on, so their neighbours' counts and shares take in part of that weight.", "The remaining notes are on the crystal's structure and ground state.", "r²SCAN can give a metal moments that are too large, or that the real one lacks, and can choose the wrong order."], "values": {"filled_shells": {"Mn 3d": {"electrons_per_atom": 5.6, "centre_eV": -2.6, "lower_mark_eV": -4.8, "upper_mark_eV": -0.7}, "Ni 3d": {"electrons_per_atom": 8.8, "centre_eV": -2.19, "lower_mark_eV": -4.2, "upper_mark_eV": -0.6}, "Rh 4d": {"electrons_per_atom": 8.4, "centre_eV": -2.93, "lower_mark_eV": -5.1, "upper_mark_eV": -0.6}}, "states_at_the_fermi_level_per_eV_per_atom": 0.99, "mean_states_per_eV_per_atom_in_ranges_from_the_fermi_level": {"−1.5 to 0 eV": 1.8, "−0.3 to 0 eV": 1.05, "0 to 0.3 eV": 0.88, "0 to 1.5 eV": 0.66}, "shares_at_the_fermi_level_percent": {"Ni 3d": 65, "Rh 4d": 20, "Mn 3d": 6, "the rest": 9}, "states_at_the_fermi_level_per_eV_per_atom_of_its_element": {"Mn 3d": 0.56, "Ni 3d": 0.96, "Rh 4d": 0.91}}, "structure": {"cell": {"a": 10.888, "b": 3.563, "c": 5.729, "beta": 108.51}, "sites": [["Mn", "2a", 0, 0, 0], ["Ni", "4i", 0.1162, 0, 0.6728], ["Ni", "4i", 0.2244, 0, 0.3308], ["Ni", "4i", 0.3285, 0, 0.0022], ["Rh", "4i", 0.4403, 0, 0.6629]], "relaxed_in": "r²SCAN", "starting_structure": "a calculated one from the Alexandria database"}, "ground_state": {"method": "r²SCAN", "program": "our DFT code", "energy_above_hull_meV_per_atom": 40, "magnetic_order": "ferromagnetic"}, "notes_on_the_results": {"notes": ["Within 1.5 eV of the Fermi level the density of states, per eV and atom and averaged over about 0.1 eV, is highest (2.56) at the lower end of that range. Within 1.5 eV of the Fermi level it is lowest (0.39) at the upper end of that range."]}, "run_times": {"this_property": ["Our DFT code, r²SCAN single point with density of states (9 atoms, 847 k-points, 4,800-point k-mesh for the density of states, spin-polarised): 3.1 min on 16 vCPUs (AMD EPYC)."]}}